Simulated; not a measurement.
{"formula": "CeRh6Ge4", "space_group": "P-6m2", "property": "orbital make-up of the electronic states", "method": {"name": "r²SCAN, with Löwdin's projections of the states", "program": "our DFT code", "known_error": "In our tests on 61 crystals, our DFT code and VASP agreed within 0.05 eV on a centre and 1 point on a share nine times in ten, but another choice of orbitals often changes a share by 10 to 60% of itself, and typically moves a centre by 0.1 eV, or by 0.3 for an early metal's d and 0.7 for a metal's p."}, "notes": ["Our DFT code projects the states on free atoms' orbitals, made orthogonal by Löwdin's method, and our own script averages over energy, so counts and shares are approximate.", "A shell's centre is the mean energy of the middle 80% of its filled states, over all its element's atoms, and its marks are the means around their 10% and 90% points. Its count includes its share of the bonds, so a formally empty shell has one too.", "Energies are from the Fermi level, and states are counted down to −12 eV, or −17 for Ce 5d, Ge 4s and Ge 4p. A shell may have gaps between its marks, so its centre is a mean and needn't be a level. Weight in a distant band can pull a mark far out, and the centre too.", "Densities of states are of both spins, and are converged to about 5%, except beside narrow peaks and in dips. Those at the Fermi level are averaged over about 0.1 eV, so beside a steep edge they take in its tail.", "The rest of the states lies in shells that aren't named, such as most elements' outer s, or in no orbital, as between the atoms. Most metals' empty p shells aren't projected on, so their neighbours' counts and shares take in part of that weight.", "The d shell of Ce is wide enough to take in part of the neighbours' states, so its weight in the filled states and at the Fermi level can be too high.", "These states are calculated without spin–orbit coupling, which would split Ce 4f.", "The remaining notes are on the crystal's structure and ground state.", "r²SCAN leaves the 4f electron of trivalent Ce at the Fermi level, which can make an insulator a metal. A partly filled 4f shell has several states in r²SCAN, and a calculation can end in one that is up to 0.1 eV per atom above the lowest.", "r²SCAN can give a metal moments that are too large, or that the real one lacks, and can choose the wrong order."], "caution": "The crystal's structure or ground state is in some doubt; see the notes after the results.", "structure": {"cell": {"a": 7.161, "c": 3.859}, "sites": [["Ce", "1a", 0, 0, 0], ["Rh", "3j", 0.5329, 0.4671, 0], ["Rh", "3k", 0.1999, 0.8001, 0.5], ["Ge", "1c", "1/3", "2/3", 0], ["Ge", "3k", 0.801, 0.199, 0.5]], "relaxed_in": "r²SCAN", "starting_structure": "a calculated one from the Materials Project"}, "values": {"filled_shells": {"Ce 5d": {"electrons_per_atom": 2.2, "centre_eV": -2.98, "lower_mark_eV": -7.7, "upper_mark_eV": -0.7}, "Ce 4f": {"electrons_per_atom": 1.1, "centre_eV": -0.53, "lower_mark_eV": -2.4, "upper_mark_eV": 0.0}, "Rh 4d": {"electrons_per_atom": 8.4, "centre_eV": -2.7, "lower_mark_eV": -5.0, "upper_mark_eV": -1.0}, "Ge 4s": {"electrons_per_atom": 1.3, "centre_eV": -9.43, "lower_mark_eV": -11.1, "upper_mark_eV": -4.3}, "Ge 4p": {"electrons_per_atom": 2.6, "centre_eV": -4.08, "lower_mark_eV": -6.4, "upper_mark_eV": -1.3}}, "states_at_the_fermi_level_per_eV_per_atom": 0.57, "mean_states_per_eV_per_atom_in_ranges_from_the_fermi_level": {"−1.5 to 0 eV": 0.89, "−0.3 to 0 eV": 0.59, "0 to 0.3 eV": 0.41, "0 to 1.5 eV": 1.01}, "shares_at_the_fermi_level_percent": {"Ce 4f": 44, "Rh 4d": 38, "Ge 4p": 8, "Ce 5d": 5, "Ge 4s": 3, "the rest": 3}, "states_at_the_fermi_level_per_eV_per_atom_of_its_element": {"Ce 5d": 0.29, "Ce 4f": 2.79, "Rh 4d": 0.4, "Ge 4s": 0.04, "Ge 4p": 0.13}}, "ground_state": {"method": "r²SCAN", "program": "our DFT code", "energy_above_hull_meV_per_atom": 0, "magnetic_order": "antiferromagnetic"}, "notes_on_the_results": {"notes": ["Within 1.5 eV of the Fermi level the density of states, per eV and atom and averaged over about 0.1 eV, is highest (2.58) at +1.35 eV. Within 1.5 eV of the Fermi level it is lowest (0.39) at +0.15 eV.", "The remaining notes are on the crystal's structure and ground state.", "In its magnetic order, a distortion shifts atoms by up to 0.01 Å, which is averaged out in the structure that is given."]}, "run_times": {"this_property": ["Our DFT code, r²SCAN single point with density of states (22 atoms, 135 k-points, 918-point k-mesh for the density of states, spin-polarised): 9.8 min on 16 vCPUs (AMD EPYC)."]}}